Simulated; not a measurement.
{"formula": "RbSmCdCl6", "space_group": "P-31c", "property": "band gap", "method": {"name": "HSE06, without phonons or spin–orbit coupling", "program": "our DFT code"}, "notes": ["Real 4f levels can lie within the gap, and absorb light below it.", "The remaining notes are on the crystal's structure and ground state.", "Sm is calculated as trivalent, with its 4f electrons held in the core, so their moment and levels are left out. Its PAW file is pslibrary's, regenerated with an added f projector that was set by agreement with VASP.", "Sm's empty 4f level may really lie below the conduction band, and narrow the gap."], "values": {"band_gap_eV": 5.68, "gap_type": "direct", "valence_top_at": "Γ", "conduction_bottom_at": "Γ", "least_direct_gap_eV": 5.68}, "structure": {"cell": {"a": 6.957, "c": 13.75}, "sites": [["Rb", "2b", 0, 0, 0], ["Sm", "2c", "1/3", "2/3", 0.25], ["Cd", "2d", "2/3", "1/3", 0.25], ["Cl", "12i", 0.0075, 0.3806, 0.6382]], "relaxed_in": "r²SCAN+rVV10", "starting_structure": "a calculated one from the Alexandria database"}, "ground_state": {"method": "r²SCAN+rVV10", "program": "our DFT code", "energy_above_hull_meV_per_atom": 55, "band_gap_eV": 4.84, "magnetic_order_without_4f_moments": "none"}, "notes_on_the_results": {"on_the_method": {"known_error": "In our tests on ten ionic halides to which it gave 4 to 6 eV, HSE06 was 1.1 to 2.6 eV narrower than the measured band gap."}}, "run_times": {"this_property": ["Our DFT code, HSE06 single point with band energies (18 atoms, 12 k-points, bands at 4 k-points): 2.3 min on 16 vCPUs (Intel Xeon)."]}}